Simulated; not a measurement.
{"formula": "SrCu2O2", "space_group": "I4_1/amd", "property": "electric field gradients and quadrupole couplings", "method": {"name": "r²SCAN", "program": "dft", "known_error": "In our tests on 74 crystals, 83 quadrupole couplings of various elements lay typically 10% from the measured ones, and within 25% four times in five, though small ones can be far off."}, "notes": ["The gradients are for atoms at rest. Vzz is the tensor's principal value of largest size. A coupling is the size of eQVzz/h, for the isotope's tabulated quadrupole moment Q (Stone, IAEA, INDC(NDS)-0833, 2021).", "The remaining notes are on the crystal's structure and ground state.", "r²SCAN binds monovalent Cu in oxides too weakly against divalent Cu and the metal, by about 0.1 eV for each Cu atom in our test against measurement. So it makes Cu₂O unstable against CuO and Cu, though the real one is stable.", "r²SCAN puts Cu's and Ag's filled d levels too high, so such a compound's gap is typically 0.8 to 1.5 eV too narrow, and can close."], "values": {"sites": {"Sr": {"Vzz_1e21_V_per_m2": -8.08, "asymmetry": 0.0, "isotope": "87Sr", "quadrupole_coupling_size_MHz": 59.6, "highest_NQR_line_MHz": 9.93}, "Cu": {"Vzz_1e21_V_per_m2": -9.76, "asymmetry": 0.51, "Vzz_axis": "towards a neighbouring O", "isotope": "63Cu", "quadrupole_coupling_size_MHz": 51.9, "highest_NQR_line_MHz": 27.1}, "O": {"Vzz_1e21_V_per_m2": -3.56, "asymmetry": 0.52, "isotope": "17O", "quadrupole_coupling_size_MHz": 2.2, "highest_NQR_line_MHz": 0.631}}}, "structure": {"origin_choice": 2, "cell": {"a": 5.458, "c": 9.796}, "sites": [["Sr", "4a", 0, 0.75, 0.125], ["Cu", "8d", 0, 0, 0.5], ["O", "8e", 0, 0.25, 0.1251]], "relaxed_in": "r²SCAN", "starting_structure": "a calculated one from the Materials Project"}, "ground_state": {"method": "r²SCAN", "program": "dft", "energy_above_hull_meV_per_atom": 29, "magnetic_order": "none"}, "notes_on_the_results": {"notes": ["By Löwdin's projections, Cu's d orbitals hold 9.64 electrons, and dxy + dx²−y² − (dxz + dyz)/2 − dz² is +0.29, with z along the axis of Vzz. These counts move charge from anions to cations, so they compare only between sites with like neighbours, and to about 0.03 electron. A positive imbalance makes Vzz more positive, but uneven p orbitals, which aren't counted, often outweigh it."]}, "run_times": {"this_property": ["r²SCAN single point with electric field gradients (10 atoms, 245 k-points): 7 s on 4 vCPUs (AMD EPYC).", "r²SCAN single point (10 atoms, 245 k-points): 5 s on 4 vCPUs (AMD EPYC).", "Together these used 48 vCPU-seconds."]}}